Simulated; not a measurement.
{"formula": "BaAg2GeF8", "space_group": "P2/m", "property": "infrared spectrum", "method": {"name": "r²SCAN, from the harmonic vibrations at Γ and the Born charges", "program": "dft", "known_error": "In our tests of r²SCAN on 200 measured infrared and Raman lines of 41 crystals, half of the frequencies were within 1.6% and nine in ten within 7%, soft ones worst, but no intensity was compared with a measurement."}, "notes": ["By symmetry, the optical modes are 8Ag + 7Bg, seen in Raman spectra alone; and 7Au + 11Bu, seen in infrared spectra alone.", "Only a few kinds of bond are examined in naming a mode's motion, so it may also stretch others.", "The lines are at their harmonic, transverse frequencies. Stability away from Γ wasn't calculated. Intensities are areas, averaged over directions and for a mole of the formula as it's written. A relative one has the largest as 100, and is null where symmetry forbids the line. Brackets give the direction of the field that is absorbed. Only the main shares of the kinetic energy are given.", "The remaining notes are on the crystal's structure and ground state.", "r²SCAN puts Cu's and Ag's filled d levels too high, so such a compound's gap is typically 1 to 2 eV too narrow, and can close."], "caution": "Some of these results are doubtful; see the notes after them.", "structure": {"cell": {"a": 4.515, "b": 7.546, "c": 5.459, "beta": 98.75}, "sites": [["Ag", "2i", 0, 0.2561, 0], ["Ba", "1g", 0.5, 0, 0.5], ["Ge", "1h", 0.5, 0.5, 0.5], ["F", "2m", 0.0435, 0, 0.7584], ["F", "2n", 0.1518, 0.5, 0.2909], ["F", "4o", 0.375, 0.3253, 0.6883]], "relaxed_in": "r²SCAN", "starting_structure": "a calculated one from the Alexandria database"}, "values": {"infrared_active_lines": 18, "strongest_line_cm-1": 597, "its_intensity_km_per_mol": 365, "total_intensity_km_per_mol": 2500, "highest_polar_longitudinal_frequency_cm-1": 635, "lines": [{"frequency_cm-1": 37, "symmetry": "Bg", "relative_intensity": null, "raman_active": true, "kinetic_energy": "Ag 97%"}, {"frequency_cm-1": 47, "symmetry": "Bu (⊥ b)", "relative_intensity": 11, "raman_active": false, "kinetic_energy": "F 45%, Ba 33%, Ge 20%", "motion": "shifts GeF₆ groups"}, {"frequency_cm-1": 56, "symmetry": "Bu (⊥ b)", "relative_intensity": 6, "raman_active": false, "kinetic_energy": "Ag 61%, Ba 23%"}, {"frequency_cm-1": 59, "symmetry": "Bg", "relative_intensity": null, "raman_active": true, "kinetic_energy": "Ag 88%"}, {"frequency_cm-1": 76, "symmetry": "Ag", "relative_intensity": null, "raman_active": true, "kinetic_energy": "F 86%", "motion": "turns GeF₆ groups"}, {"frequency_cm-1": 79, "symmetry": "Bu (⊥ b)", "relative_intensity": 8, "raman_active": false, "kinetic_energy": "F 38%, Ba 36%, Ge 25%", "motion": "shifts GeF₆ groups"}, {"frequency_cm-1": 91, "symmetry": "Au (∥ b)", "relative_intensity": 0, "raman_active": false, "kinetic_energy": "Ag 47%, Ba 43%"}, {"frequency_cm-1": 101, "symmetry": "Bg", "relative_intensity": null, "raman_active": true, "kinetic_energy": "F 98%", "motion": "turns GeF₆ groups"}, {"frequency_cm-1": 103, "symmetry": "Bu (⊥ b)", "relative_intensity": 1, "raman_active": false, "kinetic_energy": "Ag 48%, Ba 38%"}, {"frequency_cm-1": 132, "symmetry": "Ag", "relative_intensity": null, "raman_active": true, "kinetic_energy": "Ag 83%, F 17%"}, {"frequency_cm-1": 153, "symmetry": "Au (∥ b)", "relative_intensity": 45, "raman_active": false, "kinetic_energy": "F 41%, Ba 31%, Ge 21%", "motion": "shifts GeF₆ groups"}, {"frequency_cm-1": 160, "symmetry": "Bu (⊥ b)", "relative_intensity": 62, "raman_active": false, "kinetic_energy": "F 81%", "motion": "stretches Ag–F"}, {"frequency_cm-1": 162, "symmetry": "Bg", "relative_intensity": null, "raman_active": true, "kinetic_energy": "F 97%", "motion": "turns GeF₆ groups"}, {"frequency_cm-1": 186, "symmetry": "Ag", "relative_intensity": null, "raman_active": true, "kinetic_energy": "F 100%"}, {"frequency_cm-1": 189, "symmetry": "Bg", "relative_intensity": null, "raman_active": true, "kinetic_energy": "F 90%", "motion": "stretches Ag–F"}, {"frequency_cm-1": 195, "symmetry": "Bu (⊥ b)", "relative_intensity": 69, "raman_active": false, "kinetic_energy": "F 85%"}, {"frequency_cm-1": 208, "symmetry": "Au (∥ b)", "relative_intensity": 0, "raman_active": false, "kinetic_energy": "F 100%", "motion": "bends GeF₆ groups"}, {"frequency_cm-1": 216, "symmetry": "Bu (⊥ b)", "relative_intensity": 0, "raman_active": false, "kinetic_energy": "F 96%", "motion": "bends GeF₆ groups"}, {"frequency_cm-1": 266, "symmetry": "Au (∥ b)", "relative_intensity": 46, "raman_active": false, "kinetic_energy": "F 90%", "motion": "stretches Ag–F"}, {"frequency_cm-1": 284, "symmetry": "Au (∥ b)", "relative_intensity": 42, "raman_active": false, "kinetic_energy": "F 93%", "motion": "bends GeF₆ groups"}, {"frequency_cm-1": 311, "symmetry": "Bu (⊥ b)", "relative_intensity": 48, "raman_active": false, "kinetic_energy": "F 67%, Ge 32%", "motion": "bends GeF₆ groups"}, {"frequency_cm-1": 319, "symmetry": "Bg", "relative_intensity": null, "raman_active": true, "kinetic_energy": "F 100%", "motion": "bends GeF₆ groups"}, {"frequency_cm-1": 324, "symmetry": "Ag", "relative_intensity": null, "raman_active": true, "kinetic_energy": "F 99%", "motion": "bends GeF₆ groups"}, {"frequency_cm-1": 333, "symmetry": "Bu (⊥ b)", "relative_intensity": 46, "raman_active": false, "kinetic_energy": "F 61%, Ge 38%", "motion": "bends GeF₆ groups"}, {"frequency_cm-1": 333, "symmetry": "Ag", "relative_intensity": null, "raman_active": true, "kinetic_energy": "F 100%"}, {"frequency_cm-1": 355, "symmetry": "Ag", "relative_intensity": null, "raman_active": true, "kinetic_energy": "F 99%", "motion": "bends GeF₆ groups"}, {"frequency_cm-1": 362, "symmetry": "Au (∥ b)", "relative_intensity": 26, "raman_active": false, "kinetic_energy": "F 73%, Ge 26%", "motion": "bends GeF₆ groups"}, {"frequency_cm-1": 454, "symmetry": "Bg", "relative_intensity": null, "raman_active": true, "kinetic_energy": "F 100%", "motion": "stretches Ge–F antisymmetrically"}, {"frequency_cm-1": 468, "symmetry": "Ag", "relative_intensity": null, "raman_active": true, "kinetic_energy": "F 100%", "motion": "stretches Ge–F antisymmetrically"}, {"frequency_cm-1": 541, "symmetry": "Bu (⊥ b)", "relative_intensity": 84, "raman_active": false, "kinetic_energy": "F 74%, Ge 26%", "motion": "stretches Ge–F antisymmetrically"}, {"frequency_cm-1": 587, "symmetry": "Au (∥ b)", "relative_intensity": 91, "raman_active": false, "kinetic_energy": "F 72%, Ge 28%", "motion": "stretches Ge–F antisymmetrically"}, {"frequency_cm-1": 597, "symmetry": "Bu (⊥ b)", "relative_intensity": 100, "raman_active": false, "kinetic_energy": "F 74%, Ge 26%", "motion": "stretches Ge–F antisymmetrically"}, {"frequency_cm-1": 608, "symmetry": "Ag", "relative_intensity": null, "raman_active": true, "kinetic_energy": "F 100%", "motion": "stretches Ge–F symmetrically"}]}, "ground_state": {"method": "r²SCAN", "program": "dft", "energy_above_hull_meV_per_atom": 87, "magnetic_order": "none"}, "notes_on_the_results": {"notes": ["The second strongest line, at 587 cm⁻¹, is 91% as strong as the strongest, so a small error could make them change places.", "The Born charges, as means over directions and each element's atoms, are 1.31 for Ag, 2.68 for Ba, 3.74 for Ge and −1.13 for F. A line's dipole needn't follow from the mean Born charges, since their principal values run from 0.91 to 1.56 for Ag and from −1.54 to −0.68 for F."]}, "run_times": {"this_property": ["r²SCAN DFPT Γ-point phonons, permittivity and Born charges with their ground state (12 atoms, 84 k-points, further k-points of its own for the field's response): 44 s on 16 vCPUs (AMD EPYC)."]}}